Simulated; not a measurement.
{"formula": "SrHfF6", "space_group": "P2_1/c", "property": "relaxed structure and formation energy", "method": {"name": "r²SCAN", "program": "dft", "known_error": "On oxides and halides in our tests, it missed measured formation enthalpies by 0.07 eV per atom and volumes by 1% on average. Its competing phases and elements may have used any of our builds. Put on one zero, their energies agreed within 0.13 meV per atom in nine of ten, but about one magnetic run in fifty ended in another state."}, "notes": ["A learned potential took the relaxation's first steps, and DFT finished it. No distortion of lower symmetry was looked for, except any that an order of spins or orbitals brings, so the crystal may be unstable against one.", "The values with spin–orbit coupling rest on a further run, with no atom moved. All the others leave it out.", "The hull is built from a list of measured and predicted phases of these elements, in the same method. Most of those were relaxed by a learned potential and then loosely by DFT, which in a few left the potential's cell as it was.", "In our tests the cohesive energies of 22 transition metals missed by 0.4 eV per atom on average, and a compound carries its elements' errors in proportion.", "A label such as F1 counts that element's sites, in the structure's order.", "The formation energy is relative to fcc Sr (ferromagnetic in r²SCAN, unlike the real metal; the moments lower that metal by about 8 meV per Sr atom), hcp Hf and F₂ molecules.", "A real form can lie above another if it is made at high pressure or temperature. DFT can also misrank two forms, as r²SCAN puts rutile above anatase, and hcp Co above bcc.", "The gap of a halide in r²SCAN is typically 25 to 35% too narrow, by our tests."], "structure": {"cell": {"a": 5.983, "b": 6.031, "c": 14.378, "beta": 99.05}, "sites": [["Sr", "4e", 0.1498, 0.0975, 0.1384], ["Hf", "4e", 0.3248, 0.1363, 0.4021], ["F", "4e", 0.1031, 0.6041, 0.911], ["F", "4e", 0.1079, 0.2115, 0.7935], ["F", "4e", 0.1347, 0.1383, 0.9619], ["F", "4e", 0.405, 0.4988, 0.7836], ["F", "4e", 0.4127, 0.1067, 0.5534], ["F", "4e", 0.4281, 0.644, 0.5916]], "relaxed_in": "r²SCAN", "before_relaxation": {"source": "a measured one from the Crystallography Open Database", "space_group": "P2_1/c", "cell": {"a": 5.976, "b": 5.995, "c": 14.426, "beta": 99.36}, "sites": [["Sr", "4e", 0.1544, 0.0996, 0.1382], ["Hf", "4e", 0.3238, 0.136, 0.4016], ["F", "4e", 0.1027, 0.6036, 0.9089], ["F", "4e", 0.1095, 0.2103, 0.7933], ["F", "4e", 0.1331, 0.1407, 0.9609], ["F", "4e", 0.4048, 0.5017, 0.7844], ["F", "4e", 0.4127, 0.1061, 0.5528], ["F", "4e", 0.4311, 0.6446, 0.5928]]}}, "values": {"formation_energy_eV_per_atom": -4.169, "energy_above_hull_meV_per_atom": 15, "cohesive_energy_eV_per_atom": 5.85, "band_gap_eV": 8.12, "gap_is_direct": false, "least_direct_gap_eV": 8.14, "density_g_per_cm3": 4.93, "volume_Å3_per_atom": 16.01, "magnetic_order": "none", "formation_energy_with_spin_orbit_eV_per_atom": -4.166, "band_gap_with_spin_orbit_eV": 8.12, "least_direct_gap_with_spin_orbit_eV": 8.13, "dimensions_of_bonding": 3, "is_polar": false, "nearest_neighbours_Å": {"Hf–F": 1.98, "Sr–F": 2.39}, "neighbours": {"Sr": "8 F at 2.39 to 2.78 Å", "Hf": "7 F at 1.98 to 2.17 Å [HfF₇ pentagonal bipyramid]", "F1, F4 and F6": "1 Hf at 1.98 to 2.01 Å and 1 Sr at 2.39 to 2.45 Å", "F2 and F3": "1 Hf at 2.05 to 2.08 Å and 2 Sr at 2.50 to 2.70 Å", "F5": "2 Hf at 2.16 and 2.17 Å (114° apart) and 1 Sr at 2.78 Å"}, "shortest_distances_of_other_pairs_Å": {"Hf–Hf": 3.63, "Sr–Hf": 3.78}, "lowest_mixture_of_other_formulas": [{"formula": "Sr5Hf3F22", "space_group": "P2_12_12", "share_of_atoms": 0.75, "formation_energy_eV_per_atom": -4.206, "structure_is_by_analogy": true}, {"formula": "HfF4", "space_group": "P4_2/m", "share_of_atoms": 0.25, "formation_energy_eV_per_atom": -4.076, "structure_is_by_analogy": true}], "energy_above_that_mixture_meV_per_atom": 5}, "measured": ["Measured at an unlisted temperature: a = 5.976 Å, b = 5.995 Å, c = 14.426 Å and β = 99.36° (Laval and Mayet, Acta Crystallographica C, 2018; COD 2021000). The relaxed volume is 0.5% larger. In the measured cell, the relaxed fractional coordinates put every atom within 0.04 Å of its measured place.", "Measured: volume 15.94 Å³/atom (293 K, diffraction)."], "notes_on_the_results": {"notes": ["Through its 8 F, Sr shares edges with 1 Sr and 3 Hf, and corners with 2 Sr and 3 Hf. Through its 7 F, Hf shares edges with 3 Sr and 1 Hf, and corners with 3 Sr.", "The crystal lies 15 meV per atom above another structure of this formula, one from OQMD in space group Cmme. That structure has a formation energy of −4.184 eV per atom and 13.6 Å³ per atom, and is listed with 16 atoms in its primitive cell. On its own mesh of k-points, that structure's gap is 8.1 eV in r²SCAN.", "The HfF₄ in the mixture lies 6 meV per atom below a measured form, which is in space group C2/c (COD 1539700).", "The relaxed crystal is itself among the listed phases, and the Materials Project or the COD lists a sample in its space group.", "No moments survive from a start with parallel spins.", "The band gap is indirect, from the zone-boundary point k = (0.5, 0, 0) to Γ. The least direct gap lies at Γ. Here k is in the reciprocal axes of the conventional cell."]}, "run_times": {"relaxation_and_ground_state": ["The learned potential PET-MAD, first guess at the structure, which DFT may not use (32 atoms): 13 s on 4 vCPUs (AMD EPYC).", "r²SCAN single point, 2 runs (32 atoms): 12 s (24 k-points, spin-polarised) and 33 s (80 k-points) on 16 vCPUs.", "r²SCAN single point (32 atoms, 18 k-points): 17 s on 4 vCPUs (AMD EPYC).", "r²SCAN relaxation (32 atoms, 24 k-points, 5 steps): 13 s on 16 vCPUs (AMD EPYC).", "r²SCAN single point with band energies, 2 runs (32 atoms, 24 k-points): 18 s (bands at 36 k-points) and 19 s (bands at 53 k-points) on 16 vCPUs (AMD EPYC).", "r²SCAN+SOC single point with band energies (32 atoms, 18 k-points, bands at 13 k-points): 33 s on 16 vCPUs (AMD EPYC).", "Together these used 36 vCPU-minutes."]}}